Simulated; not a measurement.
{"formula": "Rb4MnBr6", "space_group": "R-3c", "property": "orbital make-up of the electronic states", "method": {"name": "r²SCAN+U+rVV10 (U = 1.7 eV on Mn), with Löwdin's projections of the states", "program": "our DFT code", "known_error": "In our tests on eleven compounds of Cr to Ni, VASP's U, which acts on other orbitals than our DFT code's, gave the d states 1 to 9 points more of the valence edge, in one made the lowest empty state another band's, and moved the d states' centre up by up to 0.4 eV and the anion's p down by up to 0.6 in the five where those were compared, while another choice of orbitals often changes a share by 10 to 60% of itself."}, "notes": ["Our DFT code projects the states on free atoms' orbitals, made orthogonal by Löwdin's method, and our own script averages over energy, so counts and shares are approximate.", "A shell's centre is the mean energy of the middle 80% of its filled states, over all its element's atoms, and its marks are the means around their 10% and 90% points. Its count includes its share of the bonds, so a formally empty shell has one too.", "Energies are from the valence-band top, and states are counted down to −12 eV, or −17 for Rb 4p and Br 4p. A shell may have gaps between its marks, so its centre is a mean and needn't be a level. Weight in a distant band can pull a mark far out, and the centre too.", "The U lowers the filled states of the shell that it acts on and raises the empty ones, so these figures depend on its size.", "The shares of the highest filled and the lowest empty state are means over any states that are degenerate with them. Those within 0.3 eV can differ, since a flatter band nearby can outweigh that state.", "These states are calculated without spin–orbit coupling, which would split Br 4p and Rb 4p.", "The remaining notes are on the crystal's structure and ground state.", "In our tests on five chlorides and bromides, the gap in r²SCAN with a U was up to 1.5 eV too narrow.", "r²SCAN+U+rVV10 can choose the wrong magnetic order, or give one to a crystal that really has none."], "caution": "Some of these results are doubtful; see the notes after them.", "values": {"filled_shells": {"Rb 4p": {"electrons_per_atom": 6.0, "centre_eV": -9.47, "lower_mark_eV": -9.5, "upper_mark_eV": -9.4}, "Mn 3d": {"electrons_per_atom": 5.2, "centre_eV": -3.02, "lower_mark_eV": -3.5, "upper_mark_eV": -0.9}, "Br 4p": {"electrons_per_atom": 5.7, "centre_eV": -1.36, "lower_mark_eV": -2.6, "upper_mark_eV": -0.6}}, "shares_within_0.3_eV_of_the_valence_band_top_percent": {"Br 4p": 78, "Mn 3d": 20, "the rest": 2}, "shares_within_0.3_eV_of_the_conduction_band_bottom_percent": {"Mn 3d": 14, "Br 4p": 5, "the rest": 81}, "shares_of_the_highest_filled_state_percent": {"Br 4p": 79, "Mn 3d": 20, "the rest": 1}, "shares_of_the_lowest_empty_state_percent": {"Br 4p": 2, "the rest": 97}}, "structure": {"cell": {"a": 12.842, "c": 16.158}, "sites": [["Rb", "6a", 0, 0, 0.25], ["Rb", "18e", 0.3738, 0, 0.25], ["Mn", "6b", 0, 0, 0], ["Br", "36f", 0.028, 0.1865, 0.4024]], "relaxed_in": "r²SCAN+U+rVV10 (U = 1.7 eV on Mn)", "starting_structure": "a calculated one from the Materials Cloud three-dimensional crystals database, as copied in the data set Massive Atomic Diversity"}, "ground_state": {"method": "r²SCAN+U+rVV10", "program": "our DFT code", "energy_above_hull_meV_per_atom": 0, "magnetic_order": "antiferromagnetic", "kind_of_order_is_decided_in_this_method": false}, "notes_on_the_results": {"notes": ["The highest energy at which Rb 4p holds most of the states is −9.29 eV, and the next band begins 5.70 eV above that.", "The rest of the states lies in shells that aren't named, such as most elements' outer s, or in no orbital, as between the atoms. At the conduction-band bottom it is so large that the named shells are a poor description. Most metals' empty p shells aren't projected on, so their neighbours' counts and shares take in part of that weight.", "The remaining notes are on the crystal's structure and ground state.", "The magnetic order is undecided, since the lowest states are too close to rank with confidence. The spins lie 7.9 Å or more apart and hardly couple, so they would be paramagnetic at all but the lowest temperatures.", "The gap depends on the order: in r²SCAN+U+rVV10 and on the same k-points, another state, with a net moment of 5.0 μB per formula unit, has a gap that is 0.18 eV narrower."]}, "run_times": {"this_property": ["Our DFT code, r²SCAN+U+rVV10 single point with density of states (22 atoms, 3×3×3 k-mesh, 6×6×6 k-mesh for the density of states, spin-polarised): 85 s on 16 vCPUs (AMD EPYC)."]}}